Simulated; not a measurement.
{"formula": "Na2AgAs", "space_group": "Cmcm", "property": "Bader charges", "method": {"name": "r²SCAN, with Bader's analysis of the density", "program": "our DFT code", "known_error": "In our tests on over 100 crystals, our DFT code's and VASP's mean charges of an element differed by 0.01 e in the median, and by about 0.3 e at most, in perchlorates, where our DFT code's match a calculation with all the electrons."}, "notes": ["A Bader charge is not an oxidation state: in a salt it's usually smaller, and in an alloy it also counts how the atoms share the space.", "Our own script averages the atoms' charges, and gives any maximum of the density on a bond between two like atoms of a non-metal or metalloid to those atoms.", "The remaining notes are on the crystal's structure and ground state.", "A measured crystal that otherwise matches it is reported with a distortion to a lower symmetry, which the calculated one lacks."], "values": {"mean_charges_e": {"Na": 0.82, "Ag": -0.3, "As": -1.33}, "mean_basin_volumes_Å3": {"Na": 10.4, "Ag": 28.9, "As": 41.1}}, "structure": {"cell": {"a": 8.776, "b": 7.395, "c": 5.595}, "sites": [["Na", "8g", 0.1765, 0.355, 0.25], ["Ag", "4a", 0, 0, 0], ["As", "4c", 0, 0.7135, 0.25]], "relaxed_in": "r²SCAN", "starting_structure": "a measured one from the Crystallography Open Database"}, "ground_state": {"method": "r²SCAN", "program": "our DFT code", "energy_above_hull_meV_per_atom": 0, "magnetic_order": "none"}, "notes_on_the_results": {"notes": ["The remaining notes are on the crystal's structure and ground state.", "The crystal's relaxation began in space group C222_1 with 8 atoms in the primitive cell, and ended within 0.03 Å of the higher symmetry of space group Cmcm.", "At its size, the gap in r²SCAN is typically 20 to 40% too narrow, by our tests, and can be under half the real one."]}, "run_times": {"this_property": ["Our DFT code, r²SCAN single point with Bader charges (8 atoms, 200 k-points): 23 s on 4 vCPUs (AMD EPYC)."]}}